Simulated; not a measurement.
{"film": "amorphous In–Ga–Zn oxide (In:Ga:Zn = 3:1:2)", "defect": "one added H", "series": "Added H atoms in amorphous In–Ga–Zn oxide (In:Ga:Zn = 3:1:2), from site to site", "method": "Plane-wave PAW DFT in our DFT code, at the one k-point (¼, ¼, ¼) and at the film's own fixed lattice. r²SCAN found the structures, with the middle of a smooth cutoff at 330 eV in the searches and then at 540 eV. HSE06, DD-PBE0 and HISS are single points at those structures, at 510 eV. DD-PBE0 has 1/ε∞ = 0.26 of exact exchange, by the film's calculated ε∞, and HISS is a double range-separated hybrid. An even number of electrons was relaxed without spin, and then tested for a lower magnetic state in r²SCAN, but in the hybrids only at saddles with a narrow gap. \"HSE06, relaxed\" is no single point, but has each structure converged again in HSE06. At each charge DFT relaxed starting structures about the site, and for a full shell that stayed there a learned potential proposed more. The lowest form at the site was taken, which needn't be the lowest in the cell. Where hops were searched, it then settled, step by step, into any lower minimum that it reaches with its electrons kept, either over less than 0.2 eV or, if that minimum is no hop away, by a way no higher than its lowest hop. Values are for the settled form unless they say otherwise. H was searched throughout one sphere, of radius 3.5 Å about an O, so its forms lie at different places. At +1 it's a hydroxyl. At −1 it was searched as H⁻ on metal, and separately as a hydroxyl beside two electrons that metals trap within 4.2 Å of the H, and a level takes the lower of those in each method unless it says otherwise. That second search mostly began by drawing two metals together as the O between them made way. It had no learned potential, hops or settling, so how fast its form arises is unknown, and charge 0 wasn't started from it. A formation energy has the Fermi level at the conduction edge, counts O from ½O₂ and H from ½H₂ at rest, and has Kumagai and Oba's correction for a charge's images. A level (q/q′) is the Fermi level at which those charges tie. Levels are counted from the same method's conduction edge in the perfect cell, with its atoms at rest, so a negative one is in the gap and a positive one in the band. That edge is at Γ, from a 2×2×2 mesh. Electrons that spread over more than a quarter of the atoms are the band's, and give no value. Atoms' shares and charges, lengths and harmonic wavenumbers are r²SCAN's. A free energy adds the ideal gas and three modes for each atom that comes or goes, and no other change in the film's vibrations or edges. To see whether the glass itself had relaxed, each full shell's form was undone, with any missing O put back in the best of up to 25 holes. A form one hop away wasn't, and may include such a gain. It's the end of one of the lowest few hops, and others may end lower. In, Ga and Zn count as bonded to O within 2.65, 2.35 and 2.5 Å, and to H within 2.45, 2.2 and 2.25. A bond to O is broken or made if it passes that by 0.15 Å on both sides. Coordinates are in Å from the O, the vacant site, the H or the middle of two H.", "film's_making": "The film is modelled by 7 cubic, periodic and stoichiometric cells of 168 atoms, with no surface and no hydrogen of their own. A learned potential cooled each from a melt, at 10 K/ps from 1,900 to 700 K, at no pressure. 1 more of this film's cells was dropped for beginning to crystallise. r²SCAN relaxed the cells to zero pressure, though a cube keeps a shear stress of about 1 GPa, and aged them: it put a vacancy (neutral, and +2) or a proton at each O, or a hydride beside each metal atom, relaxed, undid that and relaxed again, and kept any form that was over 0.04 eV lower with no O–O or metal–metal bond. A wider search can still find lower ones. A sputtered or ALD film isn't made so, and its structure may differ.", "known_errors": "At 34 sites r²SCAN's search was repeated with twice the effort and another seed. Of their 60 forms, 49 kept their energy within 0.05 eV. Seven came out lower, by up to 0.4 eV (about 30% of r²SCAN's gap), and four higher, by up to 0.75. Forms in five compositions were relaxed again in cells eight times as large, in r²SCAN at the lower cutoff and with no new search. Some bare vacancies then gave their electrons to the band, and fell by 0.4 to 1.5 eV (30% of r²SCAN's gap or more), so the small cell can hold forms that a film wouldn't. They were all three neutral ones whose filled level lay within 0.3 eV of the conduction edge, three of 13 from there to 0.7, and seven of nine at +1 within 0.6, but none of 13 deeper forms. With electrons kept at the defect, 39 levels moved by 0.05 eV (root mean square; 4% of that gap), and 81 formation energies by 0.06, but 20 others, in which more than five atoms move over 0.5 Å, by 0.18 (15%). At the same structures, 16 r²SCAN levels differed in VASP by 0.04 eV, and 40 formation energies by 0.07 (root mean squares; 3 and 5% of the gap). From each method's conduction edge, 29 levels lay on average 0.57 eV higher in r²SCAN than in the RPA with G₀W₀'s edge, and 0.40 higher in HSE06 (19 and 14% of G₀W₀'s gap). DD-PBE0's and HISS's differed from the RPA's by 2 and 5% of it (root mean squares), though their gaps are 17% wider. Those tests were made before the hydroxyl was searched at −1. With about twice the starts its energy stayed within 0.05 eV at 17 of 24 sites, fell at six, by up to 0.3 eV (about 25% of r²SCAN's gap), and rose at one, by 0.4. A site then also starts from the whole cell's other minima, which lowered about one in eight, by a median of 0.3 eV and up to 1.2. Others may be missed by as much. In cells eight times as large, 20 forms with two electrons trapped beside one H were relaxed again too. Five of the nine whose filled level lay over r²SCAN's conduction edge or within 0.3 eV of it gave them to the band, but none of 11 deeper ones. With their electrons kept, their levels moved by 0.05 eV (root mean square; 3% of r²SCAN's gap). With the hydroxyl, 13 r²SCAN levels differed in VASP by 0.02 eV (2% of the gap), and 11 lay on average 0.57 eV over the RPA's, HSE06's 0.36 over, DD-PBE0's 0.04 under and HISS's 0.06 over (19, 12, 1 and 2% of G₀W₀'s gap). The correction for images puts its whole charge at the H, which by a model of two point charges lowers its level by about 0.02 eV.", "lab_check": "We found no measured thermodynamic level or formation energy of this defect in an amorphous film, so those and their trends with composition are unchecked. r²SCAN and HSE06 make H a shallow donor in crystalline ZnO, In₂O₃ and β-Ga₂O₃, as H or muonium is observed to be, while DD-PBE0 and HISS put its (+1/−1) level 0.3 eV under β-Ga₂O₃'s conduction edge. In dense amorphous InGaZnO₄ each method makes the lowest H⁺ stabler than the lowest H⁻ up to the conduction edge, in all eight cells, and in HSE06 no neutral atom was stable at any of 58 sites, as measured carriers and muons imply. A hydroxyl beside two trapped electrons, which was searched after that check, is stabler than the cell's lowest H⁺ at the edge in one of them in DD-PBE0 and HISS, and in none in r²SCAN or HSE06. With no bar set, H⁻'s filled level there (at the 50 or so sites where it stood out from the valence band) was on average 27% shallower in HSE06 than a measured state that grows with H but may be OH's, and 3 to 6% deeper in HISS and DD-PBE0. Five of hydrogen's harmonic wavenumbers in crystalline ZnO and In₂O₃ were 5.3% from measured ones in r²SCAN (root mean square, with the stretches' anharmonicity taken out), which just misses our bar of 5%. HSE06's gap of amorphous InGaZnO₄ is 21% under measured ones, and DD-PBE0's and HISS's are 8 to 9% over.", "cell": {"atoms": "In36 Ga12 Zn24 O96", "side_Å": 12.97, "film's_density_g/cm³": 6.19}, "site": "cell 1, site 101, an O that was chosen at random, apart from its cell's others", "cell's_gap_eV": {"r²SCAN": 0.98, "HSE06": 2.08, "DD-PBE0": 2.86, "HISS": 2.97, "HSE06, relaxed": 2.13}, "calculated_static_permittivity_in_the_correction": 13.9, "charges": [{"charge": "+1", "starting_structures": "54, of which 12 went to another place or bonding", "hydrogen_is": "a hydroxyl", "hydrogen": [{"nearest_O_Å": 0.973, "next_O_Å": 2.07, "between_those_O_Å": 2.98, "nearest_O's_metals": "In at 2.13 Å (5 O), In at 2.16 Å (6 O)", "Bader_charge_e": 0.6}], "from_the_chosen_site_Å": 1.35, "film's_change": {"furthest_move": "O by 0.48 Å", "bonds_broken": "1 Ga–O", "bonds_made": "1 Zn–O"}, "atoms_within_3.5_Å_xyz": "H 0.00 0.00 0.00; O -0.66 0.71 -0.09; O 0.80 -1.69 0.88; In -2.16 0.20 -1.51; In -1.07 1.58 1.84; Ga 0.93 2.67 -0.57; O 1.64 1.53 -1.81; O -2.02 -1.84 -1.07; In -1.03 -2.73 0.55; O 0.80 2.58 1.27; Ga 1.24 -1.07 2.61; O -0.07 0.17 3.12; O -0.87 -0.21 -3.21", "H's_wavenumbers_cm⁻¹": [3591, 955, 712], "formation_energy_eV": {"r²SCAN": -1.02, "HSE06": -0.87, "DD-PBE0": -0.54, "HISS": -0.58, "HSE06, relaxed": -0.84}, "of_which_the_images'_correction_in_r²SCAN_eV": 0.1}, {"charge": "0", "searched_without": "any start from the hydroxyl beside trapped electrons, which with one electron may be a form too, and the lowest", "starting_structures": "2, of which 1 trapped their charge elsewhere in the film and 1 gave electrons to the conduction band", "no_form": "r²SCAN found none here, and the hybrids weren't tried."}, {"charge": "−1", "searched_as": "H⁻ on metal", "starting_structures": "45, of which 5 went to another place or bonding and 10 gave electrons to the conduction band", "hydrogen_is": "H on metal", "hydrogen": [{"nearest_O_Å": 2.527, "its_metals": "In at 1.74 Å (4 O)", "Bader_charge_e": -0.37}], "from_the_chosen_site_Å": 3.06, "film's_change": {"furthest_move": "In by 0.94 Å", "move_over_0.5_Å": "1 In and 2 O", "bonds_broken": "2 In–O", "bonds_made": "1 In–O and 1 Zn–O"}, "atoms_within_3.5_Å_xyz": "H 0.00 0.00 0.00; In 1.49 0.85 -0.31; O -0.04 -0.77 2.41; O 1.26 0.72 -2.42; O -2.86 -0.48 0.15; Ga 1.49 -1.68 1.87; O 2.62 -0.35 1.29; O 1.12 -2.70 0.40; O -1.81 1.21 -2.01; In -1.94 -1.37 1.78; O -1.58 2.48 0.99; O 0.72 3.02 -0.69; O -0.25 -2.24 -2.44; In -1.68 -0.67 -2.82; In -2.99 1.60 -0.23; In -0.14 2.39 -2.49", "H's_wavenumbers_cm⁻¹": [1682, 671, 466], "highest_filled_Kohn–Sham_level_with_over_8%_on_H,_where_near_or_over_the_valence_edge_eV": {"r²SCAN": -1.11, "HSE06": -1.99, "DD-PBE0": -2.77, "HISS": -2.69, "HSE06, relaxed": -2.11}, "formation_energy_eV": {"r²SCAN": 1.49, "HSE06": 1.3, "DD-PBE0": 0.95, "HISS": 0.84, "HSE06, relaxed": 1.25}, "of_which_the_images'_correction_in_r²SCAN_eV": 0.09, "a_lower_form_one_hop_away": {"hop": "H moves among the metals", "barrier_in_r²SCAN_eV": 0.55, "formation_energy_eV": {"r²SCAN": 1.26, "HSE06": 1.08, "DD-PBE0": 0.72, "HISS": 0.66, "HSE06, relaxed": 1.04}}, "to_add_for_a_free_energy_eV": {"for its H, against 0.05 bar of H₂": {"100 °C": 0.29}}}, {"charge": "−1", "searched_as": "a hydroxyl beside two trapped electrons", "starting_structures": "101, of which 67 gave electrons to the conduction band, 2 trapped their charge elsewhere in the film and 6 went to another place or bonding", "hydrogen_is": "a hydroxyl", "hydrogen": [{"nearest_O_Å": 0.977, "next_O_Å": 2.32, "between_those_O_Å": 3.27, "nearest_O's_metals": "In at 2.29 Å (6 O), In at 2.32 Å (5 O), In at 2.37 Å (4 O)", "Bader_charge_e": 0.59}], "trapped_electrons": {"of_the_highest_filled_level": "In with 4 O has 18% (and gains 0.56 e), In with 5 O has 15% (and gains 0.45 e)", "closest_of_those_metals": "In–In at 2.96 Å, against 3.61 in the perfect film"}, "from_the_chosen_site_Å": 3.44, "film's_change": {"furthest_move": "O by 1.73 Å", "move_over_0.5_Å": "4 O and 2 In", "bonds_broken": "4 In–O and 1 Zn–O", "bonds_made": "3 In–O and 1 Zn–O"}, "atoms_within_3.5_Å_xyz": "H 0.00 0.00 0.00; O 0.92 0.30 -0.15; O -2.28 -0.06 0.43; In 2.19 -1.44 0.83; O -0.60 -1.95 1.86; In 1.27 2.28 0.93; In 1.19 1.07 -2.33; O -0.79 2.32 1.58; Ga -2.24 1.78 0.59; O -1.96 -0.17 -2.39; Zn -2.24 -0.97 2.16; O 0.99 2.92 -1.22; O 0.72 -0.69 -3.26; Ga -3.17 -0.65 -1.08", "H's_wavenumbers_cm⁻¹": [3572, 838, 801], "trapped_electrons'_Kohn–Sham_level_eV": {"r²SCAN": 0.11, "HSE06": -0.34, "DD-PBE0": -1.03, "HISS": -0.74, "HSE06, relaxed": -0.49}, "formation_energy_eV": {"r²SCAN": 1.37, "HSE06": 1.22, "DD-PBE0": 0.9, "HISS": 1.04, "HSE06, relaxed": 1.17}, "of_which_the_images'_correction_in_r²SCAN_eV": 0.08, "relaxed_at_+1,_in_r²SCAN_at_the_lower_cutoff": {"over_the_form_given_at_+1_eV": -0.14, "film's_furthest_atom_from_its_first_place_Å": 0.26}}], "level_(+1/−1)_from_the_conduction_edge_eV": {"r²SCAN": 1.2, "HSE06": 1.05, "DD-PBE0": 0.72, "HISS": 0.71, "HSE06, relaxed": 1.0}, "that_level_with_each_form_at_−1_eV": {"searched as H⁻ on metal": {"r²SCAN": 1.26, "HSE06": 1.09, "DD-PBE0": 0.74, "HISS": 0.71, "HSE06, relaxed": 1.05}, "searched as a hydroxyl beside two trapped electrons": {"r²SCAN": 1.2, "HSE06": 1.05, "DD-PBE0": 0.72, "HISS": 0.81, "HSE06, relaxed": 1.0}}, "that_level_with_the_lower_forms_one_hop_away_eV": {"r²SCAN": 1.14, "HSE06": 0.97, "DD-PBE0": 0.63, "HISS": 0.62, "HSE06, relaxed": 0.94}, "stable_charge_at_the_conduction_edge,_before_any_hop": {"r²SCAN": "+1", "HSE06": "+1", "DD-PBE0": "+1", "HISS": "+1", "HSE06, relaxed": "+1"}, "those_methods_agree_on_it": true, "notes": ["In the second form at −1, in r²SCAN, the highest filled level lies over the conduction edge or within 0.3 eV of it, so in a larger cell the band may take its electrons."], "note_on_the_runs": "A run of rough relaxations has up to four, with the time of all and the steps of the longest.", "run_times": ["rough r²SCAN relaxations of a search, in our DFT code, 30 runs (168 to 169 atoms): 75 to 589 s each on 8 vCPUs (AMD EPYC, Intel Xeon).", "relaxations with a learned potential, and not DFT, 2 runs (169 atoms): 5 to 7 s each on one shared H100.", "rough r²SCAN relaxations of a search, in our DFT code, 28 runs (168 to 169 atoms): 111 to 2,523 s each on 4 vCPUs (AMD EPYC, Intel Xeon).", "r²SCAN relaxation and single point, in our DFT code, 3 runs (169 atoms): 231 to 292 s each on 8 vCPUs (AMD EPYC, Intel Xeon).", "single points in HSE06, DD-PBE0, HISS, with the search for lower states, in our DFT code, 3 runs (168 to 169 atoms): 37 to 46 s each on one H200.", "HSE06 relaxation and single point, in our DFT code, 3 runs (168 to 169 atoms): 23 to 25 s each on one H200.", "r²SCAN force constants by finite differences, in our DFT code, 3 runs (169 atoms): 240 to 642 s each on 8 vCPUs (AMD EPYC, Intel Xeon).", "the molecule H₂ in each method, in our DFT code (2 atoms): 46 s on one H200.", "single points in HSE06, DD-PBE0, HISS, with the search for lower states, in our DFT code (169 atoms): 53 s on one H100.", "HSE06 relaxation and single point, in our DFT code (169 atoms): 25 s on one H100.", "rough r²SCAN relaxations of a search, in our DFT code (168 atoms): 13 s on one H200.", "r²SCAN relaxation and single point, in our DFT code (168 atoms): 13 s on one H200.", "single points in r²SCAN, HSE06, DD-PBE0, HISS, with the search for lower states, in our DFT code (168 atoms): 118 s on one H200.", "single points in HSE06, with the search for lower states, in our DFT code (168 atoms): 37 s on one H200."]}